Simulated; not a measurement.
{"formula": "SrSnS3", "space_group": "Cmcm", "property": "lattice thermal conductivity", "of": {"temperature_K": 600}, "method": {"name": "the phonons' Boltzmann equation with three-phonon, four-phonon and isotope scattering, and wave-like tunnelling between branches, on forces from r²SCAN", "program": "The DFT code, phono3py 4.13 and FourPhonon 1.3, with our own scripts for the force constants", "known_error": "In our test of r²SCAN near 300 K on 7 crystals with such strongly damped phonons, it was typically a factor of 1.4 from the measured value, and mostly too low."}, "notes": ["The crystal is taken as perfectly ordered, and any mixing of its elements on one kind of site, as in a solid solution, would usually lower the conductivity, and greatly if their masses differ widely.", "The conductivity is a mean over directions, for the perfect lattice as it is at 0 K, whether or not that survives to this temperature.", "The force constants were fitted to the forces in 128 randomly displaced supercells, with Born charges found by perturbation theory with r²SCAN.", "The strongest bonds set the cubic forces' share, which says little of a loosely held atom.", "The carriers' medians are weighted by the heat that each mode carries, and that of the free path needn't be the product of the other two. These medians follow whichever modes still carry the heat, so more scattering can raise them.", "Branches are counted from the lowest at each wavevector.", "The phonons' mesh has 1,050 wavevectors, and a listed mode's share of the heat is that of all its equivalent wavevectors together. The modes nearest Γ also stand for the longer waves that the mesh misses, so their shares, and those of the lowest frequencies, depend on the mesh.", "Tunnelling between branches is in the conductivity, and is left out of the shares of the heat and of the medians.", "An element's sites are numbered in the order in which the structure lists them.", "Wavevectors q are in the reciprocal axes of the conventional cell. After ≡ comes the shortest equivalent one.", "The values leave out spin–orbit coupling."], "caution": "Some of these results are doubtful; see the notes after them.", "structure": {"cell": {"a": 3.822, "b": 12.691, "c": 9.529}, "sites": [["Sr", "4c", 0, 0.2521, 0.25], ["Sn", "4a", 0, 0, 0], ["S", "4c", 0, 0.9288, 0.25], ["S", "8f", 0, 0.364, 0.5445]], "relaxed_in": "r²SCAN", "starting_structure": "a calculated one from the Alexandria database"}, "values": {"conductivity_W_per_m_K": 1.9, "conductivity_by_axis_W_per_m_K": {"a": 2.5, "b": 1.3, "c": 1.9}, "isotopically_pure_conductivity_W_per_m_K": 1.9, "conductivity_in_100_nm_grains_W_per_m_K": 1.5, "conductivity_by_axis_within_one_100_nm_grain_W_per_m_K": {"a": 2.1, "b": 0.98, "c": 1.6}, "frequency_below_which_heat_is_carried_in_100_nm_grains_cm-1": {"50%": 63, "90%": 159}, "percent_of_heat_by_the_lowest_three_branches_in_100_nm_grains": 55, "lattice_thermal_diffusivity_mm2_per_s": 1.1, "isochoric_heat_capacity_MJ_per_m3_K": 1.76, "heat_carriers": {"median_free_path_nm": 12, "median_speed_km_per_s": 2.6, "median_lifetime_ps": 4.6, "percent_of_heat_capacity_that_carries_half_the_heat": 1.1}, "frequency_below_which_heat_is_carried_cm-1": {"50%": 51, "90%": 146}, "percent_of_heat_by_frequency_cm-1": {"0 to 20": 9, "20 to 40": 30, "40 to 60": 18, "60 to 80": 13, "80 to 100": 8, "100 to 120": 6, "120 to 140": 5, "140 to 160": 4, "160 to 180": 2, "180 to 200": 1, "over 200": 5}, "percent_of_heat_by_branch": {"1": 20, "2": 21, "3": 23, "4": 4, "5": 2, "6": 2, "7 to 30": 28}, "modes_that_carry_the_most_heat": [{"branch": 3, "at": "q = (0, 1/5, 0)", "equivalent_wavevectors": 2, "frequency_cm-1": 22, "speed_km_per_s": 4.2, "lifetime_ps": 46, "percent_of_heat": 3.0}, {"branch": 3, "at": "q = (1/15, 0, 0)", "equivalent_wavevectors": 2, "frequency_cm-1": 32, "speed_km_per_s": 5.4, "lifetime_ps": 22, "percent_of_heat": 2.7}, {"branch": 3, "at": "q = (0, 0, 1/7)", "equivalent_wavevectors": 2, "frequency_cm-1": 27, "speed_km_per_s": 5.2, "lifetime_ps": 26, "percent_of_heat": 2.4}, {"branch": 3, "at": "q = (1/15, 0, 1/7)", "equivalent_wavevectors": 4, "frequency_cm-1": 39, "speed_km_per_s": 5.0, "lifetime_ps": 13, "percent_of_heat": 2.1}, {"branch": 3, "at": "q = (0, 1/5, 1/7)", "equivalent_wavevectors": 4, "frequency_cm-1": 37, "speed_km_per_s": 5.0, "lifetime_ps": 11, "percent_of_heat": 1.8}, {"branch": 1, "at": "q = (0, 0, 1/7)", "equivalent_wavevectors": 2, "frequency_cm-1": 14, "speed_km_per_s": 2.7, "lifetime_ps": 69, "percent_of_heat": 1.7}, {"branch": 2, "at": "q = (1/15, 0, 0)", "equivalent_wavevectors": 2, "frequency_cm-1": 16, "speed_km_per_s": 2.8, "lifetime_ps": 53, "percent_of_heat": 1.7}, {"branch": 3, "at": "q = (1/15, 1/5, 1/7)", "equivalent_wavevectors": 8, "frequency_cm-1": 46, "speed_km_per_s": 4.7, "lifetime_ps": 6.7, "percent_of_heat": 1.7}], "heat_capacity_weighted_anharmonic_linewidth_percent_of_frequency": 6.0, "cubic_forces_at_classical_thermal_displacements_percent_of_harmonic": 26, "four_phonon_percent_of_heat_carrying_phonons_scattering": 11, "tunnelling_percent_of_conductivity": 13}, "ground_state": {"method": "r²SCAN", "program": "dft", "energy_above_hull_meV_per_atom": 58, "magnetic_order": "none"}, "notes_on_the_results": {"notes": ["The conductivity would be 12% higher without four-phonon scattering, and 1% lower in the relaxation-time approximation.", "Our own correction for the longest sound waves, which phono3py's mesh samples poorly, gives 10% of the conductivity.", "The grains' walls are taken to scatter every phonon. The conductivity in grains includes 0.25 W/(m K) of tunnelling, which was calculated again with the walls' scattering added to the modes' widths. The values by axis within one grain include tunnelling.", "Tunnelling isn't calculated again for the mean values without four-phonon scattering and with one isotope of each element, but is held at 0.25 W/(m K).", "By the fitted force constants, the lowest optical mode at Γ is 62 cm⁻¹, moving the atoms mostly along a, with 43% of its kinetic energy on Sn, 29% on Sr and 27% on S (26% on S1); and the lowest mode of the waves that double the cell, at the zone-boundary point q = (1, 0, 0) ≡ (0, 1, 0), is 39 cm⁻¹, moving the atoms mostly along a, with 65% of its kinetic energy on Sn, 19% on S (11% on S2) and 16% on Sr. Under 40 cm⁻¹ the fit can be off by tens of cm⁻¹, and can hide a weak instability. A mode can be low because its atoms are heavy, so these shares needn't show which atom is held most loosely.", "At 600 K its phonons are strongly damped. Heat then also shifts their frequencies, which is left out, and can change the value by a third or more.", "A separate calculation of its harmonic spectrum, by frozen waves, found no imaginary mode at its own wavevectors.", "The remaining notes are on the crystal's structure and ground state.", "Another structure of this formula, one from the Materials Project in space group Pnma, lies 54 meV per atom below the crystal.", "At its size, the gap in r²SCAN is typically 20 to 40% too narrow, by our tests, and can be under half the real one."]}, "run_times": {"this_property": ["Drawing of randomly displaced supercells: 1 s on 4 vCPUs (AMD EPYC).", "r²SCAN single point, 102 runs: from 4 s (40 atoms, 2×2×2 k-mesh) to 61 s (50 atoms, 24 k-points) on 16 vCPUs, summing to 20 min.", "r²SCAN single point, 30 runs (30 atoms): from 19 s (2×2×2 k-mesh) to 39 s (12 k-points) on 4 vCPUs (Intel Xeon), summing to 13 min.", "r²SCAN DFPT permittivity and Born charges with their ground state (10 atoms, 160 k-points, further k-points of its own for the field's response): 34 s on 16 vCPUs (AMD EPYC).", "phono3py and FourPhonon, phonon Boltzmann transport with three-phonon scattering and randomly sampled four-phonon processes, after a fit of force constants to given forces (10 atoms, 1,050 three-phonon q-points): 5.0 min on 16 vCPUs (AMD EPYC).", "Together these used 7.8 vCPU-hours."]}}